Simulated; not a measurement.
{"formula": "Rb3Cr2SnBr9", "space_group": "P-3m1", "property": "electric field gradients and quadrupole couplings", "method": {"name": "r²SCAN+U+rVV10 (U = 1 eV on Cr)", "program": "dft", "known_error": "In our tests on 74 crystals, none a known magnet or with a U, 83 quadrupole couplings lay typically 10% from the measured ones, but small ones can be far off, and in four salts with nearly degenerate d orbitals Fe's Mössbauer splittings were mostly 1.6 to 3 times too large."}, "notes": ["The gradients are for atoms at rest. Vzz is the tensor's principal value of largest size. A coupling is the size of eQVzz/h, for the isotope's tabulated quadrupole moment Q (Stone, IAEA, INDC(NDS)-0833, 2021). A site's number counts its element's sites in the structure's order.", "Spin–orbit coupling is left out, which can move the gradients at and beside Sn. In our tests it moved some heavy elements' by next to nothing, and Bi's in Bi₂Se₃ by over half.", "The gradients are those of the magnetic state, whose order, uneven filling of the orbitals or slight distortion can give a site a gradient or an asymmetry that the structure's symmetry forbids. Where it makes a site's atoms differ, the largest is given. An NQR line leaves out the hyperfine field of that order, which would split it.", "The remaining notes are on the crystal's structure and ground state.", "r²SCAN+U+rVV10 can choose the wrong magnetic order, or give one to a crystal that really has none."], "caution": "Some of these results are doubtful; see the notes after them.", "structure": {"cell": {"a": 7.624, "c": 9.408}, "sites": [["Rb", "1a", 0, 0, 0], ["Rb", "2d", "1/3", "2/3", 0.3258], ["Cr", "2d", "1/3", "2/3", 0.846], ["Sn", "1b", 0, 0, 0.5], ["Br", "3e", 0.5, 0, 0], ["Br", "6i", 0.1738, 0.8262, 0.6801]], "relaxed_in": "r²SCAN+U+rVV10 (U = 1 eV on Cr)", "starting_structure": "a calculated one from the Alexandria database"}, "values": {"sites": {"Rb1": {"Vzz_1e21_V_per_m2": 0.07, "asymmetry": 0.0, "isotope": "87Rb", "quadrupole_coupling_size_MHz": 0.213, "highest_NQR_line_MHz": 0.107}, "Rb2": {"Vzz_1e21_V_per_m2": 0.11, "asymmetry": 0.0, "isotope": "87Rb", "quadrupole_coupling_size_MHz": 0.365, "highest_NQR_line_MHz": 0.183}, "Cr": {"Vzz_1e21_V_per_m2": -0.09, "asymmetry": 0.0, "isotope": "53Cr", "quadrupole_coupling_size_MHz": 0.335, "highest_NQR_line_MHz": 0.167}, "Sn": {"Vzz_1e21_V_per_m2": -1.3, "asymmetry": 0.0}, "Br1": {"Vzz_1e21_V_per_m2": 27.2, "asymmetry": 0.01, "Vzz_axis": "towards a neighbouring Cr", "isotope": "79Br", "quadrupole_coupling_size_MHz": 203, "highest_NQR_line_MHz": 101}, "Br2": {"Vzz_1e21_V_per_m2": 25.1, "asymmetry": 0.02, "Vzz_axis": "along its bonds to Cr and Sn", "isotope": "79Br", "quadrupole_coupling_size_MHz": 187, "highest_NQR_line_MHz": 93.7}}}, "ground_state": {"method": "r²SCAN+U+rVV10", "program": "dft", "energy_above_hull_meV_per_atom": 42, "magnetic_order": "ferromagnetic"}, "notes_on_the_results": {"notes": ["By Löwdin's projections, Br1's p orbital along the axis of Vzz holds 1.70 electrons, and the two across it 1.94 each on average; Br2's p orbital along the axis of Vzz holds 1.67 electrons, and the two across it 1.93 each on average. These counts move charge from anions to cations, so they compare only between sites with like neighbours, and to about 0.03 electron. In our tests such counts followed large changes of a gradient, but not always those of about 10%.", "At Rb1, Rb2, Cr and Sn, a coarser mesh of k-points may change the gradient by up to a quarter, or by 0.04 × 10²¹ V/m² where it is small.", "The remaining notes are on the crystal's structure and ground state.", "The Cr ions lie on a symmetry axis and, by a rough count from the net moment, may have their d level partly filled, and no run started from a Jahn–Teller distortion that alternates from ion to ion. So r²SCAN+U+rVV10 could have missed a gap that needs such a distortion, or an order of the orbitals or charges.", "The electrons with a U may settle in several states, and this is the lowest that a search found in this cell.", "The ground state's Fermi level lies about 0.7 eV above a gap of about 0.6 eV, with 2 electrons between them for every 15 atoms, and about 1.4 eV below a gap of about 0.4 eV, with 2 holes between them for every 15 atoms.", "The crystal comes out as a metal with its U, which suits insulators: a U favours moments, and an order of charges or orbitals that would open a gap can be missed."]}, "run_times": {"this_property": ["r²SCAN+U+rVV10 single point with electric field gradients, 2 runs (15 atoms, spin-polarised): 20 s (243 k-points) and 75 s (525 k-points) on 16 vCPUs.", "r²SCAN+U+rVV10 single point (15 atoms, 243 k-points, spin-polarised): 19 s on 16 vCPUs (AMD EPYC).", "Together these used 30 vCPU-minutes."]}}